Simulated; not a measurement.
{"formula": "PbLa2F8", "space_group": "C2/m", "property": "refractive index and optical absorption", "method": {"name": "r²SCAN by independent particles, moved to HSE06's gap, without excitons, local fields, phonons or spin–orbit coupling", "program": "dft", "known_error": "In our tests on 54 crystals with direct gaps over 1.2 eV, it missed the refractive index measured below the gap by 3% on average, while Abbe numbers were about a quarter too high, and absorption near the edge was often only half the measured."}, "notes": ["r²SCAN misplaces the f levels of La, so the transitions from or to them are unreliable.", "The onsets share the error of HSE06's gap. In our tests on ten halides of Tl or Pb, HSE06 without spin–orbit coupling missed the measured gap by 0.3 eV on average, either way.", "In our tests on five halides of Tl or Pb, HSE06's gap with the coupling was 0.4 to 1.0 eV narrower than the measured one.", "Coordinates of k are in the reciprocal axes of the conventional cell.", "The remaining notes are on the crystal's structure and ground state.", "Without spin–orbit coupling, the gap in r²SCAN of a halide of Tl or Pb is typically about 10% too narrow.", "With spin–orbit coupling a gap in r²SCAN is usually too narrow, so it needn't be nearer the real one than the gap without."], "caution": "Some of these results are doubtful; see the notes after them.", "structure": {"cell": {"a": 14.453, "b": 4.025, "c": 5.911, "beta": 112.4}, "sites": [["Pb", "2a", 0, 0, 0], ["La", "4i", 0.3281, 0, 0.3262], ["F", "4i", 0.0995, 0, 0.4555], ["F", "4i", 0.176, 0, 0.9542], ["F", "4i", 0.2927, 0, 0.688], ["F", "4i", 0.4735, 0, 0.229]], "relaxed_in": "r²SCAN", "starting_structure": "a calculated one from the Materials Project"}, "values": {"refractive_index_at_long_wavelengths": 1.69, "electronic_permittivity": 2.87, "refractive_index_at_589_nm": 1.71, "refractive_index_at_589_nm_by_polarisation": {"at 37° from a": 1.69, "along b": 1.72, "at 15° from c": 1.72}, "birefringence_at_long_wavelengths": 0.029, "birefringence_at_589_nm": 0.029, "abbe_number": 59, "onset_of_direct_absorption_at_1_per_μm_eV": 7.01, "onset_above_band_gap_eV": 0.06, "onset_of_direct_absorption_at_10_per_μm_eV": 7.03, "direct_absorption_at_589_nm_per_μm": 0, "efficiency_of_an_ideal_solar_cell_0.5_μm_thick_by_direct_absorption_percent": 0.0}, "ground_state": {"method": "r²SCAN", "program": "dft", "energy_above_hull_meV_per_atom": 22, "magnetic_order": "none"}, "notes_on_the_results": {"notes": ["Every transition is moved up by 1.02 eV, which makes the least direct gap 7.01 eV, as in HSE06. The band gap in HSE06 is 6.95 eV, and without phonons nothing is absorbed between the two.", "The transition across r²SCAN's least direct gap, at the zone-boundary point k = (0.5, 0.5, 0), is allowed: its Kane energy 2|p|²/m is 1.06 eV, as a mean over polarisations. That is summed over the 2 transitions within about 0.03 eV of the lowest.", "The polarisations' onsets lie close together: their spread, from where one reaches 1 per μm to where all do, is 0.07 eV.", "Up to 14 eV, the mean ε₂, smoothed by 0.1 eV, has peaks of 2.6 at 7.8 eV, 3.6 at 8.9 eV and 4.0 at 12.8 eV.", "Spin–orbit coupling, which is left out, narrows the least direct gap by 0.67 eV, and may move the onsets by as much.", "The remaining notes are on the crystal's structure and ground state.", "The crystal's relaxation began in space group P1 with 11 atoms in the primitive cell, and ended within 0.03 Å of the higher symmetry of space group C2/m."]}, "run_times": {"this_property": ["HSE06 single point with band energies (11 atoms, 36 k-points, bands at 4 k-points): 8 s on 16 vCPUs (AMD EPYC).", "r²SCAN single point with independent-particle optics (11 atoms, 135 k-points, 107 bands, k·p interpolation between the k-points): 66 s on 4 vCPUs (Intel Xeon).", "r²SCAN single point with independent-particle optics (11 atoms, 135 k-points, 1 k-point for the optics, 48 empty bands): 24 s on 4 vCPUs (Intel Xeon).", "Together these used 8.1 vCPU-minutes."]}}